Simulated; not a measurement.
{"step": "CH2CHC* → CHCHC* + H*", "face": "RuAl(100)", "about": "Part of a network of reactions for the thermal atomic layer deposition of RuAl on itself. The slab was cut from the crystal at rev-vdW-DF2's lattice (a = 2.993 Å), and is 8.8 Å thick, with its lowest 57% of atoms held and Al outermost. In rev-vdW-DF2 it had the lowest surface energy of 8 endings of 5 low-index faces that aren't polar, each in its smallest cell, at chemical potentials midway between those of the film's equilibria with its two neighbouring solids. In rev-vdW-DF2's tests of this slab with Cl, CO and an adatom, a finer k-mesh than the energies' moved an energy of adsorption by up to 0.02 eV (0.9%), a wider cell (where the site was the same) by 0.02 eV (0.9%), and more held layers by 0.02 eV (1.2%), where the percentages are of those energies' mean size.", "method": "Plane-wave PAW DFT in our DFT code. rev-vdW-DF2 made the structures and vibrations, from starts that learned potentials proposed, and r²SCAN+rVV10, optB88-vdW and RPBE are single points on those structures. optB88-vdW is close kin to rev-vdW-DF2, so their agreement shows little, and RPBE has no dispersion, so it binds large fragments too weakly. A star marks what is adsorbed. Each fragment is alone in its cell on a clean face, where a film that grows is crowded and rough. Energies are electronic, with no zero-point energy unless they say so. The slab is Al48Ru36, with its lowest 48 atoms held, in a cell of 1.07 nm² by 25 Å, with a dipole correction. Its k-mesh is 2×2 shifted for structures and 3×3 for energies, which are extrapolated from a Gaussian smearing of 0.2 eV. Each energy had a search for lower electronic states. rev-vdW-DF2's also tested for a magnet, and the other methods have spin only where it found one. Wavenumbers are with the slab held still, so by the reduced mass the stretch of a bond to one of its atoms is too low, by up to about half where that atom is much the lighter. Reactants and products are each at their lowest found, and apart, from runs that aren't among those timed here. Atoms count as bonded within 1.22 times the sum of their covalent radii plus 0.1 Å, and hollows of different stacking aren't told apart.", "search": "The learned potential PET-MAD began 18 scans and 40 guesses with the bonds half made, and refined the lowest, which it also tried at 24 other places. Another learned potential climbed from 32 copies of the lowest tops. DFT tried 2 of the lowest paths, and a lower one may exist. Moves between sites and conformers are taken to be faster than the step. One calculator jumped between all these structures, which is the likely cause of any warning on its trajectory's energy.", "known_errors": ["Against 15 barriers of small molecules on Ru, Rh, Ir and NiAl, derived from measurements (three are those of functionals that match molecular beams, one of them RPBE), the mean absolute error was 0.41 eV (46% of the mean size) in rev-vdW-DF2, 0.50 (55%) in r²SCAN+rVV10, 0.35 (39%) in optB88-vdW and 0.16 (18%) in RPBE. On average rev-vdW-DF2 put the 7 from the gas 0.56 eV (77%) too low, the 5 splittings on the surface 0.29 eV (31%) too low and the 3 recombinations 0.28 eV (22%) too high. In rev-vdW-DF2, 29 differences between them of over 0.2 eV (0.87 on average) were 58% off, and 86% had the right sign. So rev-vdW-DF2 missed our pass mark (0.2 eV and 25%, with differences under 50% off and 85% right in sign). RPBE met it. Trends between faces are barely tested. No measured case had a halogen, a precursor or a large ligand, or was on Mo or a silicide.", "A random 162 steps were searched again on PET-MAD alone, about three times as hard and from another seed. In rev-vdW-DF2 its top was over 0.1 eV lower (about 14% of a typical barrier) in 24, and that much higher in 11. Only 10 of the lower ones were converged saddles that lead to the products, and those were at most 0.5 eV lower.", "As a test of the program alone, VASP made r²SCAN+rVV10 single points on the same structures for 1099 steps of smaller fragments without spin. Its barriers differed from our DFT code's by a mean 0.004 eV (0.6% of their mean size), and by at most 0.03."], "outcome": "The top is a saddle that was converged on DFT's forces, with a negative curvature along its mode. DFT relaxations from its two sides gave the structures before and after it. Those could stop at 0.05 eV/Å, so either may be a shelf and no true minimum.", "top_above_the_reactants_eV": {"rev-vdW-DF2": 1.23, "r²SCAN+rVV10": 1.24, "optB88-vdW": 1.3, "RPBE": 1.34, "range": "0.11 eV, 9% of their mean size (0.07 eV without RPBE)"}, "reaction_energy_eV": {"rev-vdW-DF2": 0.4, "r²SCAN+rVV10": 0.62, "optB88-vdW": 0.29, "RPBE": 0.39, "range": "0.33 eV, 78% of their mean size (0.33 eV without RPBE)", "signs": "agree"}, "rates": {"about": "By transition-state theory, at kT/h over the highest in free energy of the top and the two sides, with no tunnelling, diffusion or count of equivalent paths. Where two fragments meet, a constant is per site, and is to be multiplied by both coverages. The adsorbate's atoms vibrate harmonically on a rigid slab, with imaginary modes and those under 50 cm⁻¹ raised to that, which understates the entropy of what is loosely bound.", "°C": [200, 300, 400], "forward": {"rev-vdW-DF2_zero_point_change_to_the_top_eV": -0.16, "rev-vdW-DF2_prefactor_over_the_top_at_300_°C_per_s": "4.1e+12", "log10_rate_constant_per_s": {"rev-vdW-DF2": [1.2, 3.3, 4.7], "r²SCAN+rVV10": [1.0, 3.1, 4.6], "optB88-vdW": [0.5, 2.6, 4.2], "RPBE": [0.0, 2.3, 3.9], "range": [1.2, 1.0, 0.8], "range_without_RPBE": [0.7, 0.7, 0.5]}}, "backward": {"rev-vdW-DF2_zero_point_change_to_the_top_eV": -0.06, "rev-vdW-DF2_prefactor_over_the_top_at_300_°C_per_s": "1.1e+13", "log10_rate_constant_per_s": {"rev-vdW-DF2": [4.8, 6.3, 7.3], "r²SCAN+rVV10": [7.0, 8.1, 8.8], "optB88-vdW": [2.9, 4.7, 6.0], "RPBE": [3.5, 5.2, 6.4], "range": [4.1, 3.4, 2.8], "range_without_RPBE": [4.1, 3.4, 2.8]}}}, "in_rev-vdW-DF2": {"apart": {"CH2CHC*": "C to 3 Al and 1 Ru; C to 1 Al", "CHCHC*": "C to 2 Al and 1 Ru; C to 2 Al", "H*": "H to 1 Al"}, "along_the_path": {"before": {"eV_against_the_top_on_the_structures_mesh": -1.2, "parting_C4–H6_Å": 1.11, "bonded": "C to 3 Al and 1 Ru; C to 1 Al"}, "top": {"eV_against_the_top_on_the_structures_mesh": 0.0, "parting_C4–H6_Å": 1.56, "bonded": "C to 3 Al and 1 Ru; C to 1 Al; H to 1 Al and 1 Ru"}, "after": {"eV_against_the_top_on_the_structures_mesh": -0.8, "parting_C4–H6_Å": 3.34, "bonded": "C to 2 Al and 1 Ru; C to 2 Al; H to 1 Ru"}}, "at_the_top": {"bonds_to_the_slab_Å": {"C1–Al(s)": [1.92, 2.27, 2.28], "C1–Ru(s)": [2.3], "C4–Al(s)": [1.98], "H6–Al(s)": [1.93], "H6–Ru(s)": [1.95]}, "own_bonds_Å": {"C1–C2": 1.43, "C2–H3": 1.1, "C2–C4": 1.41, "C4–H5": 1.1}, "bader_charge_e": -2.46, "bader_charges_e": {"C1": -1.49, "C2": -0.13, "H3": 0.01, "C4": -0.69, "H5": 0.0, "H6": -0.17}, "work_function_eV": {"clean": 3.36, "with_it": 3.61}, "d_band_centre_of_the_bonded_atoms_when_clean_eV": -1.24, "largest_move_of_a_slab_atom_Å": 0.2, "wavenumbers_cm-1": "1189i 132 190 289 313 396 474 666 709 850 924 996 1042 1173 1232 1342 2942 3018", "structure_Å": "C1 0.00 0.00 0.97; C2 -0.64 0.69 2.05; H3 -0.74 0.16 3.01; C4 -1.10 2.01 1.89; H5 -1.59 2.51 2.74; H6 -2.15 2.02 0.74; Ru(s) -0.09 0.48 -1.27; Al(s) 0.37 -1.68 0.12; Al(s) 1.93 0.81 0.08; Al(s) -2.08 -0.04 0.06; Al(s) -0.42 2.66 0.15; Ru(s) -2.57 2.12 -1.16"}}, "run_times": ["a search for a fragment's poses with the learned potential PET-MAD (90 atoms): 583 s on 16 vCPUs (AMD EPYC).", "a search for a step's saddles with the learned potential PET-MAD (90 atoms): 449 s on 16 vCPUs (AMD EPYC).", "rev-vdW-DF2 search for a saddle and its ends in our DFT code, with the learned potential PET-MAD choosing the steps, 2 runs (90 atoms): 499 to 570 s each on 16 vCPUs (AMD EPYC).", "rev-vdW-DF2 relaxation of a slab in our DFT code (84 atoms): 28 s on 16 vCPUs (AMD EPYC).", "rev-vdW-DF2 single point on a slab in our DFT code, with a search for lower electronic states, 3 runs (84 to 90 atoms): 19 to 323 s each on 16 vCPUs (AMD EPYC).", "r²SCAN+rVV10 single point on a slab in our DFT code, with a search for lower electronic states, 2 runs (84 to 90 atoms): 89 to 166 s each on 16 vCPUs (AMD EPYC).", "optB88-vdW single point on a slab in our DFT code, with a search for lower electronic states, 2 runs (84 to 90 atoms): 42 to 52 s each on 16 vCPUs (AMD EPYC).", "RPBE single point on a slab in our DFT code, with a search for lower electronic states, 2 runs (84 to 90 atoms): 21 to 30 s each on 16 vCPUs (AMD EPYC).", "searches for saddles and their ends with a learned potential, and not DFT (90 atoms): 20 s on one shared H100.", "rev-vdW-DF2 force constants of an adsorbate by finite differences in our DFT code (90 atoms): 436 s on 16 vCPUs (AMD EPYC)."]}